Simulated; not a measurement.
{"formula": "EuWO4", "space_group": "I4_1/a", "property": "the electronic and static permittivities, Born charges and optical vibrations at Γ", "method": {"name": "the dielectric response, starting from the crystal as relaxed in PBE", "program": "our DFT code", "as_run": ["Our DFT code calculated the response to a field and the vibrations at Γ by perturbation theory in PBE, for the relaxed crystal, in its magnetic order."], "in_general": "Perturbation theory gives the electronic permittivity and, except in most magnets, the Born charges. Where it can't take the ground state's functional, another stands in. Harmonic vibrations give the ions' part. Against measurements, r²SCAN's electronic permittivity was typically 5% off (HSE06's 2%), at worst 31% high or 66% low, and the top frequency 3%. Across 120 crystals, r²SCAN's static permittivity was typically 4% off below 20, and 21% above. Our DFT code gives the electrons' response and force constants. A repeat uses VASP. Our own scripts take slopes where runs give only forces or Berry phases, impose symmetry and sum rules, find the modes, and apply Gonze and Lee's formulas.", "caveats": ["In our tests r²SCAN's ε∞ was 7% above measurement in GaAs, but 29% in Cu₂O, whose band edge has d states."]}, "notes": ["Our DFT code calculated the response to a field and the vibrations at Γ by perturbation theory in PBE, for the relaxed crystal, in its magnetic order."], "caution": "Some of these results are doubtful; see the notes after them.", "structure": {"origin_choice": 2, "cell": {"a": 5.425, "c": 11.898}, "sites": [["Eu", "4a", 0, 0.25, 0.125], ["W", "4b", 0, 0.25, 0.625], ["O", "16f", 0.1442, 0.0099, 0.7076]], "relaxed_in": "PBE", "starting_structure": "a calculated one from the Open Quantum Materials Database"}, "values": {"electronic_permittivity": null, "static_permittivity": null, "refractive_index": null, "birefringence": null, "lowest_optical_vibration_at_Γ_in_cm⁻¹": null, "highest_vibration_at_Γ_without_the_longitudinal_shift_in_cm⁻¹": null, "highest_vibration_at_Γ_with_the_longitudinal_shift_in_cm⁻¹": null}, "notes_on_the_results": {"notes": ["This tool's values are printed only as calculated, and are too unsure to count as results. In PBE the least direct gap is only 0.19 eV, which is under the limit that we set for relying on the response to a field.", "Electronic permittivity ε∞, with the ions held: 12.64 in the plane of a and b and 10.24 along c, with a mean of 11.84. Well below the gap and above the vibrations, the mean gives a refractive index of 3.441, and the birefringence is 0.356, with the lower index for a field along c. In PBE, whose gaps are usually too narrow, the least direct gap is only 0.19 eV, so the index and the figures that follow from it may be too large. In our tests r²SCAN's ε∞ was 7% above measurement in GaAs, but 29% in Cu₂O, whose band edge has d states.", "Born charges in e, as means over directions: Eu +2.53, W +4.45, O −1.74 (principal values −3.24, −1.04 and −0.95).", "Static permittivity, with the ions free and the cell held: 18.5 in the plane of a and b and 14.8 along c, with a mean of 17.3. Of the 5.46 that the ions add to the mean, 2.46 comes from the vibration at 115 cm⁻¹ (kinetic energy 60% Eu, 25% W and 15% O), 0.71 from that at 747 cm⁻¹ (88% O and 12% W) and 0.67 from that at 218 cm⁻¹ (91% O). The lowest vibration that adds 0.1 or more is at 107 cm⁻¹ (60% Eu and 35% W), and adds 0.56. The polar vibrations' mean frequency, weighted by what each adds and taken over inverse squares, is 142 cm⁻¹.", "Optical vibrations at Γ, without the longitudinal shift, run from 72 to 822 cm⁻¹, and number 33. The lowest one's kinetic energy is 74% W, 14% Eu and 12% O, and the highest one's 100% O. With the field that a long polar wave brings, the polar vibrations reach 778 cm⁻¹ at most, so the highest frequency is still the 822 of one that isn't polar."], "on_the_method": {"caveats": ["This tool's values are printed only as calculated, and are too unsure to count as results.", "In PBE, whose gaps are usually too narrow, the least direct gap is only 0.19 eV, so the index and the figures that follow from it may be too large."]}}, "run_times": {"this_calculation": ["Our DFT code, PBE DFPT Γ-point phonons, permittivity and Born charges with their ground state (12 atoms, 200 k-points, 480-point k-mesh for the field's response in a reduced basis, spin-polarised): 5.4 min on 16 vCPUs (Intel Xeon)."]}}